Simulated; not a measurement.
{"material": "amorphous Hf₀.₈Sr₀.₂O₁.₈ on 4H-SiC", "family": "amorphous insulators on GaN and silicon carbide", "design": {"channel": "4H-SiC", "host": "Hf", "guest": "Sr", "share": 0.2, "nitrogen": 0}, "what": "one periodic stack of amorphous Hf₀.₈Sr₀.₂O₁.₈ and 4H-SiC(0001), with two interfaces", "formula": "Hf28Sr7C120H24O75Si120", "method": "Quenched from the melt with the learned potential PET-MAD, and partly relaxed in r²SCAN with the channel's inner planes held. The barriers use this stack's line-up, HSE06 edges for the channel, and dielectric-dependent PBE0 edges for the vibrating glass. The channel is two mirrored halves, whose backs are capped with hydrogen and face each other across a gap.", "check_against_measurements": {"summary": "Barriers for holes were compared with 18 photoemission values from three groups, mostly of simple oxides on GaN. A change of insulator within one group's values was 0.63 eV off, against 1.03 eV for predicting no change, but among the metal oxides alone it was hardly better than predicting no change. Barriers for electrons failed the same check (1.6 eV off, no better than no change), and oxynitrides, the interface's own dipole and the other properties are unchecked.", "properties": {"barrier for holes": {"bar": "missed, with an error in a change of 0.63 eV, where 0.5 was allowed and predicting no change gives 1.03", "least_change_taken_as_resolved": "0.65 eV"}}, "failed": {"barrier for electrons": "an error in a change of 1.63 eV, against a bar of 0.50 and 1.60 for predicting no change"}}, "known_limit": "Against 12 measured cases on GaN and SiC, ten of this method's conduction edges were within about 0.8 eV, as often high as low. MgO's was about 3 eV too low, and that of an oxide of Al and Ti 1.5 eV too high. So a change in the barrier for electrons between insulators was no better than predicting none.", "caveats": ["By our own rule, a cell is partly crystallised if its cations' strongest Bragg peak is over half a perfect crystal's. Glassy ones have 0.15 to 0.4 of it, and some lie between.", "The hybrid's gaps of these glasses can miss those of real films by about 2 eV either way. Silica's is 9.9 eV against a measured 8.9 (Afanas'ev and Stesmans, 2000), and MgO's barriers on GaN are 2.3 eV for holes and 0.1 for electrons, against a measured 1.2 and 2.8 (Supardan and colleagues, 2019)."], "against_photoemission": "This very pair wasn't compared. In the check's HfO₂ on 4H-SiC, the insulator's conduction edge over the channel's valence edge is 0.23 eV above one group's measured value, and the barrier for holes is 0.57 eV above one group's measured value. This design may miss by another amount.", "quench_ps": 13.8, "partly_crystallised": false, "strongest_bragg_peak_of_the_cations": 0.362, "barriers_ev": {"electrons": 0.998, "holes": 2.202}, "r2scan_gap_at_one_k_point_ev": 2.995, "largest_force_left_ev_angstrom": 0.14, "structure_from_learned_potential": {"lattice_angstrom": [[9.228, 5.328, 0.0], [-9.228, 5.328, 0.0], [0.0, 0.0, 45.398]], "sites_fractional": [["Si", 0.0012, 0.4959, 0.6058], ["Si", 0.1644, 0.8309, 0.6028], ["Si", 0.0055, 0.004, 0.6025], ["Si", 0.1668, 0.3324, 0.6037], ["Si", 0.3324, 0.6652, 0.6033], ["Si", 0.3345, 0.1669, 0.6037], ["Si", 0.4983, 0.4974, 0.6043], ["Si", 0.6615, 0.8319, 0.6028], ["Si", 0.4981, 0.9985, 0.6033], ["Si", 0.6655, 0.3343, 0.6054], ["Si", 0.8336, 0.6786, 0.6052], ["Si", 0.8327, 0.1656, 0.6036], ["C", 0.1642, 0.6631, 0.5903], ["C", 0.3329, 0.9993, 0.5897], ["C", 0.1703, 0.169, 0.5894], ["C", 0.3332, 0.499, 0.59], ["C", 0.4982, 0.8338, 0.5893], ["C", 0.5011, 0.3328, 0.59], ["C", 0.6639, 0.6665, 0.5902], ["C", 0.8325, 0.9987, 0.5901], ["C", 0.6661, 0.1676, 0.5907], ["C", 0.8342, 0.5045, 0.5931], ["C", 0.0004, 0.8351, 0.5892], ["C", 0.9987, 0.3312, 0.5898], ["Si", 0.1657, 0.6654, 0.5485], ["Si", 0.3333, 0.0001, 0.5482], ["Si", 0.1676, 0.1673, 0.548], ["Si", 0.3333, 0.4996, 0.5484], ["Si", 0.4996, 0.8334, 0.5479], ["Si", 0.5003, 0.3332, 0.5484], ["Si", 0.6661, 0.6664, 0.5484], ["Si", 0.8331, 0.9998, 0.5482], ["Si", 0.6665, 0.1672, 0.5485], ["Si", 0.8335, 0.5011, 0.5495], ["Si", 0.9998, 0.8333, 0.548], ["Si", 0.9997, 0.3332, 0.5483], ["C", 0.1667, 0.5, 0.5344], ["C", 0.3333, 0.8333, 0.5344], ["C", 0.1667, 1.0, 0.5344], ["C", 0.3333, 0.3333, 0.5344], ["C", 0.5, 0.6667, 0.5344], ["C", 0.5, 0.1667, 0.5344], ["C", 0.6667, 0.5, 0.5344], ["C", 0.8333, 0.8333, 0.5344], ["C", 0.6667, 1.0, 0.5344], ["C", 0.8333, 0.3333, 0.5344], ["C", 0.0, 0.6667, 0.5344], ["C", 0.0, 0.1667, 0.5344], ["Si", 0.1667, 0.5, 0.4927], ["Si", 0.3333, 0.8333, 0.4927], ["Si", 0.1667, 1.0, 0.4927], ["Si", 0.3333, 0.3333, 0.4927], ["Si", 0.5, 0.6667, 0.4927], ["Si", 0.5, 0.1667, 0.4927], ["Si", 0.6667, 0.5, 0.4927], ["Si", 0.8333, 0.8333, 0.4927], ["Si", 0.6667, 1.0, 0.4927], ["Si", 0.8333, 0.3333, 0.4927], ["Si", 0.0, 0.6667, 0.4927], ["Si", 0.0, 0.1667, 0.4927], ["C", 0.1667, 0.6667, 0.4788], ["C", 0.3333, 0.0, 0.4788], ["C", 0.1667, 0.1667, 0.4788], ["C", 0.3333, 0.5, 0.4788], ["C", 0.5, 0.8333, 0.4788], ["C", 0.5, 0.3333, 0.4788], ["C", 0.6667, 0.6667, 0.4788], ["C", 0.8333, 0.0, 0.4788], ["C", 0.6667, 0.1667, 0.4788], ["C", 0.8333, 0.5, 0.4788], ["C", 0.0, 0.8333, 0.4788], ["C", 0.0, 0.3333, 0.4788], ["Si", 0.1667, 0.6667, 0.4372], ["Si", 0.3333, 0.0, 0.4372], ["Si", 0.1667, 0.1667, 0.4372], ["Si", 0.3333, 0.5, 0.4372], ["Si", 0.5, 0.8333, 0.4372], ["Si", 0.5, 0.3333, 0.4372], ["Si", 0.6667, 0.6667, 0.4372], ["Si", 0.8333, 0.0, 0.4372], ["Si", 0.6667, 0.1667, 0.4372], ["Si", 0.8333, 0.5, 0.4372], ["Si", 0.0, 0.8333, 0.4372], ["Si", 0.0, 0.3333, 0.4372], ["C", 1.0, 0.5, 0.4235], ["C", 0.1667, 0.8333, 0.4235], ["C", 0.0, 0.0, 0.4235], ["C", 0.1667, 0.3333, 0.4235], ["C", 0.3333, 0.6667, 0.4235], ["C", 0.3333, 0.1667, 0.4235], ["C", 0.5, 0.5, 0.4235], ["C", 0.6667, 0.8333, 0.4235], ["C", 0.5, 1.0, 0.4235], ["C", 0.6667, 0.3333, 0.4235], ["C", 0.8333, 0.6667, 0.4235], ["C", 0.8333, 0.1667, 0.4235], ["Si", 1.0, 0.5, 0.3818], ["Si", 0.1667, 0.8333, 0.3818], ["Si", 0.0, 0.0, 0.3818], ["Si", 0.1667, 0.3333, 0.3818], ["Si", 0.3333, 0.6667, 0.3818], ["Si", 0.3333, 0.1667, 0.3818], ["Si", 0.5, 0.5, 0.3818], ["Si", 0.6667, 0.8333, 0.3818], ["Si", 0.5, 1.0, 0.3818], ["Si", 0.6667, 0.3333, 0.3818], ["Si", 0.8333, 0.6667, 0.3818], ["Si", 0.8333, 0.1667, 0.3818], ["C", 0.1667, 0.6667, 0.3679], ["C", 0.3333, 0.0, 0.3679], ["C", 0.1667, 0.1667, 0.3679], ["C", 0.3333, 0.5, 0.3679], ["C", 0.5, 0.8333, 0.3679], ["C", 0.5, 0.3333, 0.3679], ["C", 0.6667, 0.6667, 0.3679], ["C", 0.8333, 0.0, 0.3679], ["C", 0.6667, 0.1667, 0.3679], ["C", 0.8333, 0.5, 0.3679], ["C", 0.0, 0.8333, 0.3679], ["C", 0.0, 0.3333, 0.3679], ["H", 0.1667, 0.6667, 0.3443], ["H", 0.3333, 0.0, 0.3443], ["H", 0.1667, 0.1667, 0.3443], ["H", 0.3333, 0.5, 0.3443], ["H", 0.5, 0.8333, 0.3443], ["H", 0.5, 0.3333, 0.3443], ["H", 0.6667, 0.6667, 0.3443], ["H", 0.8333, 0.0, 0.3443], ["H", 0.6667, 0.1667, 0.3443], ["H", 0.8333, 0.5, 0.3443], ["H", 0.0, 0.8333, 0.3443], ["H", 0.0, 0.3333, 0.3443], ["Si", 0.002, 0.5029, 0.0001], ["Si", 0.1666, 0.8396, 0.998], ["Si", 0.9957, 0.0007, 0.9992], ["Si", 0.1677, 0.3371, 0.9989], ["Si", 0.3368, 0.6698, 0.0005], ["Si", 0.337, 0.169, 0.9987], ["Si", 0.4993, 0.5021, 0.0001], ["Si", 0.6685, 0.8369, 0.0001], ["Si", 0.5009, 0.0024, 0.0002], ["Si", 0.6697, 0.3384, 0.0006], ["Si", 0.836, 0.6701, 0.9991], ["Si", 0.8353, 0.1696, 0.0001], ["C", 0.1689, 0.672, 0.0126], ["C", 0.3342, 0.0021, 0.0131], ["C", 0.1676, 0.1682, 0.0119], ["C", 0.3335, 0.5016, 0.0141], ["C", 0.5016, 0.837, 0.0141], ["C", 0.5014, 0.3358, 0.0135], ["C", 0.6683, 0.6685, 0.013], ["C", 0.8334, 0.0032, 0.0142], ["C", 0.6674, 0.1697, 0.0135], ["C", 0.835, 0.5037, 0.0138], ["C", 0.0001, 0.836, 0.0132], ["C", 0.0017, 0.3357, 0.0136], ["Si", 0.1671, 0.668, 0.0549], ["Si", 0.3331, 0.0001, 0.0551], ["Si", 0.1668, 0.1669, 0.0546], ["Si", 0.3331, 0.5, 0.0555], ["Si", 0.5002, 0.8341, 0.0556], ["Si", 0.5, 0.3336, 0.0553], ["Si", 0.6672, 0.6669, 0.0551], ["Si", 0.8335, 0.0006, 0.0555], ["Si", 0.6667, 0.1671, 0.0554], ["Si", 0.8335, 0.5008, 0.0555], ["Si", 0.0, 0.8337, 0.055], ["Si", 0.0005, 0.3336, 0.0553], ["C", 0.1667, 0.5, 0.0692], ["C", 0.3333, 0.8333, 0.0692], ["C", 0.1667, 1.0, 0.0692], ["C", 0.3333, 0.3333, 0.0692], ["C", 0.5, 0.6667, 0.0692], ["C", 0.5, 0.1667, 0.0692], ["C", 0.6667, 0.5, 0.0692], ["C", 0.8333, 0.8333, 0.0692], ["C", 0.6667, 1.0, 0.0692], ["C", 0.8333, 0.3333, 0.0692], ["C", 0.0, 0.6667, 0.0692], ["C", 0.0, 0.1667, 0.0692], ["Si", 0.1667, 0.5, 0.1109], ["Si", 0.3333, 0.8333, 0.1109], ["Si", 0.1667, 1.0, 0.1109], ["Si", 0.3333, 0.3333, 0.1109], ["Si", 0.5, 0.6667, 0.1109], ["Si", 0.5, 0.1667, 0.1109], ["Si", 0.6667, 0.5, 0.1109], ["Si", 0.8333, 0.8333, 0.1109], ["Si", 0.6667, 1.0, 0.1109], ["Si", 0.8333, 0.3333, 0.1109], ["Si", 0.0, 0.6667, 0.1109], ["Si", 0.0, 0.1667, 0.1109], ["C", 0.1667, 0.6667, 0.1248], ["C", 0.3333, 0.0, 0.1248], ["C", 0.1667, 0.1667, 0.1248], ["C", 0.3333, 0.5, 0.1248], ["C", 0.5, 0.8333, 0.1248], ["C", 0.5, 0.3333, 0.1248], ["C", 0.6667, 0.6667, 0.1248], ["C", 0.8333, 0.0, 0.1248], ["C", 0.6667, 0.1667, 0.1248], ["C", 0.8333, 0.5, 0.1248], ["C", 0.0, 0.8333, 0.1248], ["C", 0.0, 0.3333, 0.1248], ["Si", 0.1667, 0.6667, 0.1664], ["Si", 0.3333, 0.0, 0.1664], ["Si", 0.1667, 0.1667, 0.1664], ["Si", 0.3333, 0.5, 0.1664], ["Si", 0.5, 0.8333, 0.1664], ["Si", 0.5, 0.3333, 0.1664], ["Si", 0.6667, 0.6667, 0.1664], ["Si", 0.8333, 0.0, 0.1664], ["Si", 0.6667, 0.1667, 0.1664], ["Si", 0.8333, 0.5, 0.1664], ["Si", 0.0, 0.8333, 0.1664], ["Si", 0.0, 0.3333, 0.1664], ["C", 1.0, 0.5, 0.1801], ["C", 0.1667, 0.8333, 0.1801], ["C", 0.0, 0.0, 0.1801], ["C", 0.1667, 0.3333, 0.1801], ["C", 0.3333, 0.6667, 0.1801], ["C", 0.3333, 0.1667, 0.1801], ["C", 0.5, 0.5, 0.1801], ["C", 0.6667, 0.8333, 0.1801], ["C", 0.5, 1.0, 0.1801], ["C", 0.6667, 0.3333, 0.1801], ["C", 0.8333, 0.6667, 0.1801], ["C", 0.8333, 0.1667, 0.1801], ["Si", 1.0, 0.5, 0.2218], ["Si", 0.1667, 0.8333, 0.2218], ["Si", 0.0, 0.0, 0.2218], ["Si", 0.1667, 0.3333, 0.2218], ["Si", 0.3333, 0.6667, 0.2218], ["Si", 0.3333, 0.1667, 0.2218], ["Si", 0.5, 0.5, 0.2218], ["Si", 0.6667, 0.8333, 0.2218], ["Si", 0.5, 1.0, 0.2218], ["Si", 0.6667, 0.3333, 0.2218], ["Si", 0.8333, 0.6667, 0.2218], ["Si", 0.8333, 0.1667, 0.2218], ["C", 0.1667, 0.6667, 0.2357], ["C", 0.3333, 0.0, 0.2357], ["C", 0.1667, 0.1667, 0.2357], ["C", 0.3333, 0.5, 0.2357], ["C", 0.5, 0.8333, 0.2357], ["C", 0.5, 0.3333, 0.2357], ["C", 0.6667, 0.6667, 0.2357], ["C", 0.8333, 0.0, 0.2357], ["C", 0.6667, 0.1667, 0.2357], ["C", 0.8333, 0.5, 0.2357], ["C", 0.0, 0.8333, 0.2357], ["C", 0.0, 0.3333, 0.2357], ["H", 0.1667, 0.6667, 0.2593], ["H", 0.3333, 0.0, 0.2593], ["H", 0.1667, 0.1667, 0.2593], ["H", 0.3333, 0.5, 0.2593], ["H", 0.5, 0.8333, 0.2593], ["H", 0.5, 0.3333, 0.2593], ["H", 0.6667, 0.6667, 0.2593], ["H", 0.8333, 0.0, 0.2593], ["H", 0.6667, 0.1667, 0.2593], ["H", 0.8333, 0.5, 0.2593], ["H", 0.0, 0.8333, 0.2593], ["H", 0.0, 0.3333, 0.2593], ["O", 0.9716, 0.8834, 0.8225], ["O", 0.6065, 0.9366, 0.7919], ["Hf", 0.5324, 0.8841, 0.8343], ["Hf", 0.7177, 0.6439, 0.7326], ["O", 0.6831, 0.8418, 0.8471], ["Hf", 0.9001, 0.9934, 0.8543], ["O", 0.871, 0.8839, 0.896], ["Sr", 0.9619, 0.4327, 0.7454], ["O", 0.8934, 0.6143, 0.7267], ["O", 0.2727, 0.1226, 0.8089], ["O", 0.1207, 0.4262, 0.7038], ["Hf", 0.4704, 0.7846, 0.6715], ["O", 0.4487, 0.6322, 0.6971], ["O", 0.0024, 0.4756, 0.6418], ["O", 0.7318, 0.5344, 0.8367], ["O", 0.1544, 0.9655, 0.6955], ["O", 0.8276, 0.1635, 0.6405], ["O", 0.336, 0.8408, 0.6894], ["O", 0.6555, 0.8344, 0.6399], ["Hf", 0.1896, 0.7032, 0.8871], ["O", 0.3242, 0.9109, 0.8161], ["O", 0.0041, 0.693, 0.9107], ["O", 0.2659, 0.9441, 0.8825], ["O", 0.9749, 0.0285, 0.7499], ["O", 0.831, 0.1715, 0.964], ["Hf", 0.3789, 0.0455, 0.7806], ["O", 0.1477, 0.0303, 0.9201], ["Hf", 0.1437, 0.1174, 0.7193], ["Hf", 0.2039, 0.6801, 0.8192], ["Sr", 0.1619, 0.7877, 0.732], ["O", 0.8331, 0.3369, 0.9127], ["O", 0.3589, 0.1733, 0.9625], ["O", 0.4981, 0.4825, 0.6399], ["Hf", 0.9719, 0.8577, 0.9315], ["O", 0.8479, 0.6726, 0.9621], ["O", 0.49, 0.1622, 0.6865], ["O", 0.1649, 0.8347, 0.6385], ["Hf", 0.4796, 0.3474, 0.6721], ["Hf", 0.3128, 0.4752, 0.725], ["O", 0.8897, 0.3434, 0.8098], ["O", 0.8166, 0.8115, 0.7022], ["O", 0.0113, 0.0106, 0.6382], ["Hf", 0.0351, 0.3175, 0.8336], ["O", 0.9663, 0.1069, 0.6927], ["Hf", 0.3118, 0.9985, 0.9282], ["Hf", 0.5238, 0.8353, 0.9353], ["O", 0.2642, 0.6082, 0.7482], ["O", 0.995, 0.5043, 0.9646], ["Hf", 0.8689, 0.5181, 0.9345], ["O", 0.3957, 0.899, 0.756], ["Hf", 0.1148, 0.1461, 0.7872], ["Sr", 0.6527, 0.647, 0.8798], ["Sr", 0.8656, 0.5557, 0.6743], ["O", 0.2011, 0.2837, 0.7515], ["Hf", 0.7267, 0.1553, 0.7941], ["Hf", 0.0163, 0.3186, 0.6689], ["Hf", 0.8919, 0.6739, 0.8111], ["O", 0.8335, 0.3078, 0.6906], ["Hf", 0.6836, 0.1715, 0.936], ["O", 0.5075, 0.1769, 0.9157], ["Hf", 0.1867, 0.9666, 0.8449], ["O", 0.1664, 0.5233, 0.908], ["O", 0.7573, 0.6302, 0.7775], ["O", 0.9295, 0.1108, 0.8108], ["O", 0.6618, 0.0098, 0.9123], ["O", 0.5048, 0.0044, 0.963], ["O", 0.6587, 0.3266, 0.6425], ["O", 0.3415, 0.1649, 0.6401], ["O", 0.6637, 0.8382, 0.9646], ["O", 0.8353, 0.7173, 0.6409], ["O", 0.6659, 0.9791, 0.6891], ["Hf", 0.4969, 0.3513, 0.9343], ["O", 0.6768, 0.3458, 0.9633], ["O", 0.6611, 0.8199, 0.7438], ["O", 0.5766, 0.2167, 0.7834], ["O", 0.3438, 0.6726, 0.6387], ["O", 0.354, 0.6704, 0.9645], ["O", 0.1968, 0.336, 0.8091], ["O", 0.7997, 0.166, 0.7516], ["O", 0.6248, 0.4866, 0.7002], ["O", 0.3948, 0.6904, 0.8056], ["O", 0.4917, 0.5514, 0.7528], ["O", 0.4964, 0.995, 0.6404], ["O", 0.6813, 0.4842, 0.9122], ["Hf", 0.306, 0.5075, 0.9331], ["Hf", 0.3, 0.9811, 0.6668], ["O", 0.6351, 0.1006, 0.8365], ["O", 0.1574, 0.3265, 0.6394], ["O", 0.1093, 0.5181, 0.8486], ["O", 0.3062, 0.2982, 0.698], ["O", 0.3336, 0.8213, 0.9198], ["Hf", 0.6633, 0.1573, 0.6699], ["Hf", 0.467, 0.7572, 0.7643], ["Hf", 0.8419, 0.8988, 0.6633], ["O", 0.3458, 0.3634, 0.9123], ["O", 0.9264, 0.1874, 0.8676], ["O", 0.4873, 0.4909, 0.9639], ["O", 0.17, 0.348, 0.9628], ["O", 0.0508, 0.6522, 0.7894], ["Hf", 0.8019, 0.0103, 0.7277], ["O", 0.9713, 0.9895, 0.9635], ["O", 0.4881, 0.6657, 0.9126], ["O", 0.1644, 0.8622, 0.9621], ["Sr", 0.7411, 0.3271, 0.8632], ["Sr", 0.5147, 0.4367, 0.7967], ["Sr", 0.0163, 0.1856, 0.9213], ["O", 0.0817, 0.7399, 0.8469], ["O", 0.1133, 0.0903, 0.8602], ["O", 0.2289, 0.0455, 0.7534], ["O", 0.3534, 0.7593, 0.8583]]}, "structure_after_r2scan": {"lattice_angstrom": [[9.228, 5.328, 0.0], [-9.228, 5.328, 0.0], [0.0, 0.0, 45.398]], "sites_fractional": [["Si", 0.0009, 0.4945, 0.6058], ["Si", 0.1637, 0.8291, 0.6026], ["Si", 0.0047, 0.0022, 0.6022], ["Si", 0.1662, 0.3311, 0.6037], ["Si", 0.3323, 0.6639, 0.6033], ["Si", 0.3333, 0.1652, 0.6034], ["Si", 0.498, 0.496, 0.6043], ["Si", 0.6615, 0.8304, 0.6028], ["Si", 0.4977, 0.9969, 0.6032], ["Si", 0.6646, 0.3325, 0.6054], ["Si", 0.8334, 0.6763, 0.6049], ["Si", 0.8319, 0.164, 0.6035], ["C", 0.1641, 0.6618, 0.5903], ["C", 0.3322, 0.9979, 0.5897], ["C", 0.1693, 0.1677, 0.5893], ["C", 0.3329, 0.4978, 0.5901], ["C", 0.4981, 0.8324, 0.5893], ["C", 0.5004, 0.3315, 0.59], ["C", 0.6635, 0.665, 0.5902], ["C", 0.8319, 0.9976, 0.5901], ["C", 0.6656, 0.1663, 0.5907], ["C", 0.8338, 0.5028, 0.5932], ["C", 0.0001, 0.8337, 0.589], ["C", 0.9981, 0.33, 0.5899], ["Si", 0.1657, 0.665, 0.5485], ["Si", 0.3332, 0.9997, 0.5481], ["Si", 0.1675, 0.167, 0.548], ["Si", 0.3332, 0.4993, 0.5484], ["Si", 0.4996, 0.8331, 0.5479], ["Si", 0.5001, 0.3329, 0.5484], ["Si", 0.6659, 0.6661, 0.5484], ["Si", 0.8329, 0.9995, 0.5482], ["Si", 0.6664, 0.1668, 0.5485], ["Si", 0.8335, 0.5009, 0.5495], ["Si", 0.9997, 0.833, 0.5479], ["Si", 0.9997, 0.3329, 0.5484], ["C", 0.1667, 0.5, 0.5344], ["C", 0.3333, 0.8333, 0.5344], ["C", 0.1667, 1.0, 0.5344], ["C", 0.3333, 0.3333, 0.5344], ["C", 0.5, 0.6667, 0.5344], ["C", 0.5, 0.1667, 0.5344], ["C", 0.6667, 0.5, 0.5344], ["C", 0.8333, 0.8333, 0.5344], ["C", 0.6667, 1.0, 0.5344], ["C", 0.8333, 0.3333, 0.5344], ["C", 0.0, 0.6667, 0.5344], ["C", 0.0, 0.1667, 0.5344], ["Si", 0.1667, 0.5, 0.4927], ["Si", 0.3333, 0.8333, 0.4927], ["Si", 0.1667, 1.0, 0.4927], ["Si", 0.3333, 0.3333, 0.4927], ["Si", 0.5, 0.6667, 0.4927], ["Si", 0.5, 0.1667, 0.4927], ["Si", 0.6667, 0.5, 0.4927], ["Si", 0.8333, 0.8333, 0.4927], ["Si", 0.6667, 1.0, 0.4927], ["Si", 0.8333, 0.3333, 0.4927], ["Si", 0.0, 0.6667, 0.4927], ["Si", 0.0, 0.1667, 0.4927], ["C", 0.1667, 0.6667, 0.4788], ["C", 0.3333, 0.0, 0.4788], ["C", 0.1667, 0.1667, 0.4788], ["C", 0.3333, 0.5, 0.4788], ["C", 0.5, 0.8333, 0.4788], ["C", 0.5, 0.3333, 0.4788], ["C", 0.6667, 0.6667, 0.4788], ["C", 0.8333, 0.0, 0.4788], ["C", 0.6667, 0.1667, 0.4788], ["C", 0.8333, 0.5, 0.4788], ["C", 0.0, 0.8333, 0.4788], ["C", 0.0, 0.3333, 0.4788], ["Si", 0.1667, 0.6667, 0.4372], ["Si", 0.3333, 0.0, 0.4372], ["Si", 0.1667, 0.1667, 0.4372], ["Si", 0.3333, 0.5, 0.4372], ["Si", 0.5, 0.8333, 0.4372], ["Si", 0.5, 0.3333, 0.4372], ["Si", 0.6667, 0.6667, 0.4372], ["Si", 0.8333, 0.0, 0.4372], ["Si", 0.6667, 0.1667, 0.4372], ["Si", 0.8333, 0.5, 0.4372], ["Si", 0.0, 0.8333, 0.4372], ["Si", 0.0, 0.3333, 0.4372], ["C", 1.0, 0.5, 0.4235], ["C", 0.1667, 0.8333, 0.4235], ["C", 0.0, 0.0, 0.4235], ["C", 0.1667, 0.3333, 0.4235], ["C", 0.3333, 0.6667, 0.4235], ["C", 0.3333, 0.1667, 0.4235], ["C", 0.5, 0.5, 0.4235], ["C", 0.6667, 0.8333, 0.4235], ["C", 0.5, 1.0, 0.4235], ["C", 0.6667, 0.3333, 0.4235], ["C", 0.8333, 0.6667, 0.4235], ["C", 0.8333, 0.1667, 0.4235], ["Si", 1.0, 0.5, 0.3818], ["Si", 0.1667, 0.8333, 0.3818], ["Si", 0.0, 0.0, 0.3818], ["Si", 0.1667, 0.3333, 0.3818], ["Si", 0.3333, 0.6667, 0.3818], ["Si", 0.3333, 0.1667, 0.3818], ["Si", 0.5, 0.5, 0.3818], ["Si", 0.6667, 0.8333, 0.3818], ["Si", 0.5, 1.0, 0.3818], ["Si", 0.6667, 0.3333, 0.3818], ["Si", 0.8333, 0.6667, 0.3818], ["Si", 0.8333, 0.1667, 0.3818], ["C", 0.1667, 0.6667, 0.3679], ["C", 0.3333, 0.0, 0.3679], ["C", 0.1667, 0.1667, 0.3679], ["C", 0.3333, 0.5, 0.3679], ["C", 0.5, 0.8333, 0.3679], ["C", 0.5, 0.3333, 0.3679], ["C", 0.6667, 0.6667, 0.3679], ["C", 0.8333, 0.0, 0.3679], ["C", 0.6667, 0.1667, 0.3679], ["C", 0.8333, 0.5, 0.3679], ["C", 0.0, 0.8333, 0.3679], ["C", 0.0, 0.3333, 0.3679], ["H", 0.1667, 0.6667, 0.3443], ["H", 0.3333, 0.0, 0.3443], ["H", 0.1667, 0.1667, 0.3443], ["H", 0.3333, 0.5, 0.3443], ["H", 0.5, 0.8333, 0.3443], ["H", 0.5, 0.3333, 0.3443], ["H", 0.6667, 0.6667, 0.3443], ["H", 0.8333, 0.0, 0.3443], ["H", 0.6667, 0.1667, 0.3443], ["H", 0.8333, 0.5, 0.3443], ["H", 0.0, 0.8333, 0.3443], ["H", 0.0, 0.3333, 0.3443], ["Si", 0.0009, 0.5, 0.0004], ["Si", 0.1658, 0.8373, 0.9982], ["Si", 0.9945, 0.9977, 0.9993], ["Si", 0.1663, 0.334, 0.9991], ["Si", 0.3356, 0.6668, 0.0005], ["Si", 0.3355, 0.166, 0.9989], ["Si", 0.498, 0.4993, 0.0003], ["Si", 0.6675, 0.8342, 0.0004], ["Si", 0.4994, 0.9992, 0.0006], ["Si", 0.6686, 0.3357, 0.0009], ["Si", 0.8351, 0.667, 0.9994], ["Si", 0.8342, 0.1671, 0.0006], ["C", 0.1682, 0.6698, 0.0125], ["C", 0.3332, 0.9999, 0.0134], ["C", 0.1665, 0.1656, 0.0119], ["C", 0.3324, 0.4993, 0.0141], ["C", 0.5004, 0.8341, 0.0142], ["C", 0.5003, 0.3335, 0.0137], ["C", 0.6674, 0.6661, 0.013], ["C", 0.8327, 0.0009, 0.0144], ["C", 0.6664, 0.1673, 0.0137], ["C", 0.8342, 0.5013, 0.0141], ["C", 0.9993, 0.8337, 0.0133], ["C", 0.001, 0.3334, 0.0139], ["Si", 0.167, 0.6676, 0.0549], ["Si", 0.3329, 0.9996, 0.0551], ["Si", 0.1665, 0.1662, 0.0546], ["Si", 0.3328, 0.4995, 0.0555], ["Si", 0.4999, 0.8334, 0.0556], ["Si", 0.4998, 0.333, 0.0554], ["Si", 0.667, 0.6663, 0.0551], ["Si", 0.8333, 0.0001, 0.0555], ["Si", 0.6664, 0.1666, 0.0555], ["Si", 0.8333, 0.5003, 0.0555], ["Si", 0.9998, 0.8332, 0.055], ["Si", 0.0004, 0.3331, 0.0554], ["C", 0.1667, 0.5, 0.0692], ["C", 0.3333, 0.8333, 0.0692], ["C", 0.1667, 1.0, 0.0692], ["C", 0.3333, 0.3333, 0.0692], ["C", 0.5, 0.6667, 0.0692], ["C", 0.5, 0.1667, 0.0692], ["C", 0.6667, 0.5, 0.0692], ["C", 0.8333, 0.8333, 0.0692], ["C", 0.6667, 1.0, 0.0692], ["C", 0.8333, 0.3333, 0.0692], ["C", 0.0, 0.6667, 0.0692], ["C", 0.0, 0.1667, 0.0692], ["Si", 0.1667, 0.5, 0.1109], ["Si", 0.3333, 0.8333, 0.1109], ["Si", 0.1667, 1.0, 0.1109], ["Si", 0.3333, 0.3333, 0.1109], ["Si", 0.5, 0.6667, 0.1109], ["Si", 0.5, 0.1667, 0.1109], ["Si", 0.6667, 0.5, 0.1109], ["Si", 0.8333, 0.8333, 0.1109], ["Si", 0.6667, 1.0, 0.1109], ["Si", 0.8333, 0.3333, 0.1109], ["Si", 0.0, 0.6667, 0.1109], ["Si", 0.0, 0.1667, 0.1109], ["C", 0.1667, 0.6667, 0.1248], ["C", 0.3333, 0.0, 0.1248], ["C", 0.1667, 0.1667, 0.1248], ["C", 0.3333, 0.5, 0.1248], ["C", 0.5, 0.8333, 0.1248], ["C", 0.5, 0.3333, 0.1248], ["C", 0.6667, 0.6667, 0.1248], ["C", 0.8333, 0.0, 0.1248], ["C", 0.6667, 0.1667, 0.1248], ["C", 0.8333, 0.5, 0.1248], ["C", 0.0, 0.8333, 0.1248], ["C", 0.0, 0.3333, 0.1248], ["Si", 0.1667, 0.6667, 0.1664], ["Si", 0.3333, 0.0, 0.1664], ["Si", 0.1667, 0.1667, 0.1664], ["Si", 0.3333, 0.5, 0.1664], ["Si", 0.5, 0.8333, 0.1664], ["Si", 0.5, 0.3333, 0.1664], ["Si", 0.6667, 0.6667, 0.1664], ["Si", 0.8333, 0.0, 0.1664], ["Si", 0.6667, 0.1667, 0.1664], ["Si", 0.8333, 0.5, 0.1664], ["Si", 0.0, 0.8333, 0.1664], ["Si", 0.0, 0.3333, 0.1664], ["C", 1.0, 0.5, 0.1801], ["C", 0.1667, 0.8333, 0.1801], ["C", 0.0, 0.0, 0.1801], ["C", 0.1667, 0.3333, 0.1801], ["C", 0.3333, 0.6667, 0.1801], ["C", 0.3333, 0.1667, 0.1801], ["C", 0.5, 0.5, 0.1801], ["C", 0.6667, 0.8333, 0.1801], ["C", 0.5, 1.0, 0.1801], ["C", 0.6667, 0.3333, 0.1801], ["C", 0.8333, 0.6667, 0.1801], ["C", 0.8333, 0.1667, 0.1801], ["Si", 1.0, 0.5, 0.2218], ["Si", 0.1667, 0.8333, 0.2218], ["Si", 0.0, 0.0, 0.2218], ["Si", 0.1667, 0.3333, 0.2218], ["Si", 0.3333, 0.6667, 0.2218], ["Si", 0.3333, 0.1667, 0.2218], ["Si", 0.5, 0.5, 0.2218], ["Si", 0.6667, 0.8333, 0.2218], ["Si", 0.5, 1.0, 0.2218], ["Si", 0.6667, 0.3333, 0.2218], ["Si", 0.8333, 0.6667, 0.2218], ["Si", 0.8333, 0.1667, 0.2218], ["C", 0.1667, 0.6667, 0.2357], ["C", 0.3333, 0.0, 0.2357], ["C", 0.1667, 0.1667, 0.2357], ["C", 0.3333, 0.5, 0.2357], ["C", 0.5, 0.8333, 0.2357], ["C", 0.5, 0.3333, 0.2357], ["C", 0.6667, 0.6667, 0.2357], ["C", 0.8333, 0.0, 0.2357], ["C", 0.6667, 0.1667, 0.2357], ["C", 0.8333, 0.5, 0.2357], ["C", 0.0, 0.8333, 0.2357], ["C", 0.0, 0.3333, 0.2357], ["H", 0.1667, 0.6667, 0.2593], ["H", 0.3333, 0.0, 0.2593], ["H", 0.1667, 0.1667, 0.2593], ["H", 0.3333, 0.5, 0.2593], ["H", 0.5, 0.8333, 0.2593], ["H", 0.5, 0.3333, 0.2593], ["H", 0.6667, 0.6667, 0.2593], ["H", 0.8333, 0.0, 0.2593], ["H", 0.6667, 0.1667, 0.2593], ["H", 0.8333, 0.5, 0.2593], ["H", 0.0, 0.8333, 0.2593], ["H", 0.0, 0.3333, 0.2593], ["O", 0.9528, 0.8461, 0.8248], ["O", 0.6003, 0.9157, 0.7917], ["Hf", 0.5232, 0.8598, 0.8338], ["Hf", 0.7146, 0.6348, 0.7326], ["O", 0.673, 0.8188, 0.8473], ["Hf", 0.8896, 0.967, 0.8552], ["O", 0.8607, 0.8647, 0.8962], ["Sr", 0.9506, 0.4198, 0.7449], ["O", 0.8927, 0.6091, 0.7264], ["O", 0.2594, 0.0961, 0.8076], ["O", 0.115, 0.4172, 0.7039], ["Hf", 0.4708, 0.779, 0.6714], ["O", 0.4427, 0.6265, 0.6979], ["O", 0.0008, 0.4727, 0.6419], ["O", 0.7128, 0.5016, 0.8366], ["O", 0.1498, 0.9543, 0.694], ["O", 0.8257, 0.1608, 0.6404], ["O", 0.337, 0.837, 0.6886], ["O", 0.6564, 0.8329, 0.6399], ["Hf", 0.1891, 0.6966, 0.8879], ["O", 0.3102, 0.8849, 0.8148], ["O", 0.0058, 0.6885, 0.9117], ["O", 0.2581, 0.9313, 0.8815], ["O", 0.974, 0.0159, 0.7487], ["O", 0.8292, 0.1686, 0.9645], ["Hf", 0.371, 0.0238, 0.7797], ["O", 0.1405, 0.0211, 0.9192], ["Hf", 0.1421, 0.1066, 0.7181], ["Hf", 0.1945, 0.6521, 0.8195], ["Sr", 0.1629, 0.7757, 0.7299], ["O", 0.8296, 0.3286, 0.9131], ["O", 0.3568, 0.1683, 0.9627], ["O", 0.4984, 0.4816, 0.64], ["Hf", 0.9668, 0.8484, 0.9318], ["O", 0.8469, 0.6658, 0.9625], ["O", 0.4877, 0.1577, 0.6862], ["O", 0.1633, 0.8303, 0.6382], ["Hf", 0.4773, 0.3421, 0.6715], ["Hf", 0.3057, 0.4628, 0.7248], ["O", 0.8771, 0.3168, 0.8128], ["O", 0.8126, 0.803, 0.7017], ["O", 0.0104, 0.0086, 0.638], ["Hf", 0.0277, 0.2888, 0.8342], ["O", 0.964, 0.0988, 0.6924], ["Hf", 0.3063, 0.9934, 0.928], ["Hf", 0.5223, 0.8308, 0.9357], ["O", 0.2561, 0.5912, 0.7491], ["O", 0.9931, 0.4982, 0.9649], ["Hf", 0.8693, 0.5118, 0.9347], ["O", 0.3928, 0.8808, 0.7553], ["Hf", 0.1086, 0.1294, 0.786], ["Sr", 0.6317, 0.6208, 0.8795], ["Sr", 0.8619, 0.5503, 0.674], ["O", 0.2016, 0.2703, 0.7509], ["Hf", 0.7193, 0.1339, 0.7946], ["Hf", 0.0137, 0.3136, 0.6683], ["Hf", 0.876, 0.6404, 0.8116], ["O", 0.8306, 0.3037, 0.6906], ["Hf", 0.6792, 0.166, 0.937], ["O", 0.5036, 0.1705, 0.9158], ["Hf", 0.1733, 0.9401, 0.8436], ["O", 0.1624, 0.5166, 0.9092], ["O", 0.7473, 0.6054, 0.7775], ["O", 0.9229, 0.0874, 0.8098], ["O", 0.6627, 0.0071, 0.9134], ["O", 0.5034, 0.9997, 0.9635], ["O", 0.6569, 0.3235, 0.6425], ["O", 0.34, 0.1618, 0.6399], ["O", 0.6625, 0.8347, 0.9648], ["O", 0.8353, 0.7132, 0.6407], ["O", 0.662, 0.9738, 0.6895], ["Hf", 0.497, 0.3469, 0.9349], ["O", 0.6747, 0.341, 0.9637], ["O", 0.6638, 0.8086, 0.7447], ["O", 0.5686, 0.1934, 0.7838], ["O", 0.3437, 0.6696, 0.6388], ["O", 0.3533, 0.6661, 0.9645], ["O", 0.1914, 0.3153, 0.8083], ["O", 0.7971, 0.1509, 0.7522], ["O", 0.6211, 0.4791, 0.7004], ["O", 0.3898, 0.6695, 0.8056], ["O", 0.4854, 0.541, 0.7528], ["O", 0.4962, 0.9928, 0.6402], ["O", 0.6812, 0.4793, 0.9131], ["Hf", 0.3051, 0.5008, 0.9334], ["Hf", 0.3003, 0.9769, 0.666], ["O", 0.624, 0.0747, 0.8366], ["O", 0.1569, 0.324, 0.6394], ["O", 0.1125, 0.4895, 0.8479], ["O", 0.3023, 0.2904, 0.697], ["O", 0.3338, 0.8201, 0.9198], ["Hf", 0.6615, 0.1526, 0.67], ["Hf", 0.4634, 0.7383, 0.7643], ["Hf", 0.8428, 0.8922, 0.6628], ["O", 0.3528, 0.364, 0.9115], ["O", 0.9153, 0.1617, 0.8682], ["O", 0.485, 0.4858, 0.9641], ["O", 0.1688, 0.3426, 0.9629], ["O", 0.0347, 0.6183, 0.7905], ["Hf", 0.7988, 0.9983, 0.7272], ["O", 0.9696, 0.9838, 0.9636], ["O", 0.4848, 0.6623, 0.9128], ["O", 0.1641, 0.8596, 0.9622], ["Sr", 0.7247, 0.2974, 0.8639], ["Sr", 0.4968, 0.4139, 0.7963], ["Sr", 0.0007, 0.175, 0.9229], ["O", 0.0756, 0.7116, 0.8478], ["O", 0.1045, 0.0706, 0.8577], ["O", 0.2292, 0.0309, 0.7515], ["O", 0.3456, 0.7404, 0.8583]]}, "definitions": "The barrier for holes is the channel's valence edge less the insulator's, and that for electrons is the insulator's conduction edge less the channel's. By our own rule, the glass's valence edge passes over one filled level for every 20 anions, which in oxides usually puts it 0.2 to 0.7 eV under the highest, and with nitrogen can put it further. Its conduction edge passes over up to as many empty levels that are spread over fewer than ten atoms.", "run_times": ["r²SCAN and HSE06 on the channel's crystal (8 atoms): 8 s on 16 vCPUs (Intel Xeon).", "melt, quench and vibrations of the glass with PET-MAD, 6 runs (98 atoms): 1,876 to 2,606 s each on 4 vCPUs (AMD EPYC).", "r²SCAN relaxation of the glass in the DFT code, 6 runs (98 atoms): 123 to 429 s each on 16 vCPUs (AMD EPYC, Intel Xeon).", "levels of the glass in the DFT code, once with HSE06 and twice with dielectric-dependent PBE0, 6 runs (98 atoms): 647 to 1,351 s each on 16 vCPUs (AMD EPYC, Intel Xeon).", "melt and quench of the insulator on the channel with PET-MAD, 10 runs (278 atoms): 771 to 1,670 s each on 16 vCPUs (AMD EPYC, Intel Xeon).", "r²SCAN relaxation of the stack in the DFT code, 10 runs (374 atoms): 268 to 513 s each on 16 vCPUs (AMD EPYC, Intel Xeon)."]}